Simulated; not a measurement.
{"formula": "MnS", "space_group": "Fm-3m", "property": "effective masses", "method": {"name": "r²SCAN without spin–orbit coupling or phonons, as the bare bands' conductivity masses, averaged over each edge's carriers at 300 K", "program": "The DFT code and BoltzTraP2 26.3.1", "known_error": "We have no test on magnets, whose masses depend strongly on the functional."}, "notes": ["The distance to the next band is the least at one k-point, among the states within 0.1 eV of the edge.", "The masses are averaged over magnetic domains.", "The moments are held in their order, which a real crystal may have lost at 300 K. Another order, even of nearly the same energy, can halve or double a heavy mass.", "The remaining notes are on the crystal's structure and ground state.", "A real form can lie above another if it is made at high pressure or temperature. DFT can also misrank two forms, as r²SCAN puts rutile above anatase, and hcp Co above bcc.", "The competing phase MnS in space group F-43m has its ions in tetrahedra, and isn't the usual form, which is rock salt.", "r²SCAN can choose the wrong magnetic order, or give one to a crystal that really has none."], "caution": "Some of these results are doubtful; see the notes after them.", "values": {"electron_mass_mₑ": 1.5, "electron_density_of_states_mass_mₑ": 4.1, "effective_density_of_conduction_states_at_300_K_per_cm3": 2.1e+20, "distance_to_the_next_conduction_band_of_its_spin_eV": 0.86, "hole_mass_mₑ": 0.44, "hole_density_of_states_mass_mₑ": 0.89, "effective_density_of_valence_states_at_300_K_per_cm3": 2.1e+19, "distance_to_the_next_valence_band_of_its_spin_eV": 0.0}, "structure": {"cell": {"a": 5.169}, "sites": [["Mn", "4a", 0, 0, 0], ["S", "4b", 0.5, 0.5, 0.5]], "relaxed_in": "r²SCAN", "starting_structure": "a measured one from the Crystallography Open Database"}, "ground_state": {"method": "r²SCAN", "program": "dft", "energy_above_hull_meV_per_atom": 45, "magnetic_order": "antiferromagnetic"}, "notes_on_the_results": {"notes": ["Two bands of one spin meet at the valence top.", "The gap of these bands, 1.71 eV, is well under HSE06's, 2.87, so their edges may be other states than the real ones, or have other shapes.", "The magnetic cell is twice as large as the crystal's primitive cell. That folds the bands, so the next band can be the same one, brought from another wavevector.", "The remaining notes are on the crystal's structure and ground state.", "The crystal lies 45 meV per atom above another structure of this formula, a measured one (COD 9008854) in space group F-43m.", "In its magnetic order, a distortion strains the crystal by up to 0.4%, which is averaged out in the structure that is given.", "Without a U, the gap in r²SCAN of a compound with moments on an open d shell can be several times too narrow."]}, "run_times": {"this_property": ["r²SCAN single point with band energies, 5 runs (4 atoms, 500 k-points, spin-polarised): from 8 s (bands at 98 k-points) to 12 s (bands at 299 k-points) on 4 vCPUs (AMD EPYC), summing to 53 s.", "BoltzTraP2, band interpolation and Boltzmann transport (4 atoms, 6 bands, 608 irreducible k-points): 14 s on 4 vCPUs (AMD EPYC).", "Together these used 4.5 vCPU-minutes."]}}